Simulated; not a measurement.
{"material": "amorphous SiO₂/largely crystalline HfO₂ with an oxide layer of 75% Ce and 25% Ac", "family": "dipole layers between amorphous silica and largely crystalline hafnia", "design": {"dopant": "Ac", "codopant": "Ce", "share": 75}, "added_cations_1e14_per_cm2": {"Ac": 1.81, "Ce": 5.44}, "method": "Learned potentials made this structure. NEP89 quenched the two films, and PET-MAD relaxed them, and then, with every mass set to 25 u, melted the middle of the stack at 5000 K, held it at 3200 K for 4.5 ps, cooled it to 1400 K in 9 ps and then to 100 K, and relaxed it. r²SCAN at 500 eV (PAW, Γ point, dipole correction) then relaxed it for up to 12 steps, towards 0.12 eV/Å. Atoms tagged 0 stayed where the potentials put them, and those tagged 2 moved as one body. The undoped stacks' and crystalline oxides' values were calculated beforehand in the DFT code, with the same PAW files. A threshold shift is the vacuum step of a blank, which is the same stack with a layer of HfO₂, less this stack's.", "check_against_measurements": "This method missed its check: for six elements, differences between mean shifts were 0.32 V off, where 0.25 was allowed and predicting no change gives 0.44. That supports a large change's direction, and not its size. The other quantities are unchecked. No measured shift was compared for Ac. No measured shift was compared for Ce.", "limits": "There is no silicon channel, gate metal or fixed charge, and the layer was put at the interface by hand. The potentials have no explicit long-range electrostatics. PET-MAD's energies favour large dipoles more than r²SCAN's do, so it probably exaggerates differences between layers. The slab's free faces can set its gap. The melt's height is fixed by an assumed volume for each oxide, which the added thickness mostly repeats.", "note": "This is one small glass. Its step scatters from glass to glass by 0.6 to 1.2 V, depending on the layer, so only the mean of many is a prediction. A state's shares are as the DFT code divides it among the atoms, and another division would give other shares.", "zero_of_the_shifts": "The blank only adds HfO₂ to HfO₂, which should shift nothing, yet its vacuum step lies 0.26 ± 0.05 V from that of the stack with no layer, for an unknown cause. So the zero of these shifts is unsure by about that much, and those from the blank were mostly more negative than the measured ones.", "threshold_shift_of_all_cells_V": {"mean": -0.595, "standard_error": 0.069, "cells": 121, "mean_from_the_stack_with_no_layer": -0.328}, "r2SCAN": {"vacuum_step_hafnia_less_silica_eV": -0.418, "slab_gap_eV": 1.017, "highest_filled_state_shares": {"O": 0.95, "Si": 0.0, "Hf": 0.05, "Ce": 0.0, "Ac": 0.0}, "lowest_empty_state_shares": {"O": 0.03, "Si": 0.0, "Hf": 0.0, "Ce": 0.97, "Ac": 0.0}, "threshold_shift_V": -1.044, "largest_force_left_eV_per_angstrom": 0.173, "dopants": {"Ac": {"effective_coordination_number": 4.69, "oxygen_bond_angstrom": 2.454, "share_of_its_oxygens_on_Si": 0.7, "share_of_its_oxygens_on_Hf": 0.4}, "Ce": {"effective_coordination_number": 5.02, "oxygen_bond_angstrom": 2.238, "share_of_its_oxygens_on_Si": 0.23, "share_of_its_oxygens_on_Hf": 0.8}}, "Si_O_Si_bridges": 42, "oxygens_on_one_Si": 12, "O_O_bonds": 0}, "structure_from_the_learned_potentials": {"cell_angstrom": [10.5, 10.5, 29.0], "elements": "O Si O O O O O O O O O O O Si Si Si O O Si Si O O O O Si Si O Si Si O Si O Si O O O O Si O Si Si O O O Si O O O O O Si O O O O O O O Si O Si O Si O O Si Si Si Si O O O Hf O O Hf Hf O O O O O O O O O O O O Hf O O O Hf O Hf O O O O O O Hf O Hf O O Hf Hf Hf O O Hf O O O Hf Hf O O O O Hf O Hf Hf O Hf O Hf O Hf O O Hf Hf O O O Hf O O O Hf O O O O O Ce Ce O O Ce Ce O O O Ac Ce Ac O Ce O O O O", "tags": "01100111000100001100110111110001100100111000001010010110000111100011001111121122222111212221111211212221112211212222112211212122112221122211121211111111111111111111111", "positions_angstrom": [[9.02, 7.674, 5.897], [9.856, 7.42, 11.151], [0.596, 7.697, 10.148], [6.569, 7.898, 8.507], [5.704, 0.952, 7.549], [2.657, 9.05, 12.643], [7.398, 6.751, 14.36], [2.178, 1.701, 9.813], [7.184, 9.766, 5.959], [5.627, 4.313, 5.331], [6.888, 3.154, 7.216], [0.404, 0.857, 11.702], [9.786, 10.264, 5.857], [10.114, 6.482, 6.235], [3.222, 9.884, 6.177], [6.782, 3.162, 5.588], [0.088, 1.23, 14.995], [5.705, 8.805, 14.648], [4.653, 4.762, 6.597], [9.652, 3.538, 5.872], [5.697, 5.622, 10.112], [1.777, 5.431, 10.288], [3.261, 10.345, 7.729], [5.792, 2.851, 9.571], [5.621, 4.056, 10.686], [1.963, 6.964, 9.743], [2.348, 9.752, 9.986], [6.349, 7.761, 13.574], [9.175, 4.836, 8.494], [6.327, 1.685, 5.097], [5.993, 0.391, 6.025], [7.212, 9.928, 10.137], [3.28, 9.092, 11.145], [0.166, 2.249, 5.73], [3.303, 5.57, 6.172], [10.102, 5.833, 11.746], [5.41, 5.811, 7.563], [2.508, 6.942, 6.589], [4.778, 9.685, 11.161], [6.796, 2.441, 12.878], [7.807, 8.727, 9.23], [2.224, 7.022, 8.182], [3.272, 8.268, 6.097], [9.987, 6.098, 7.827], [8.67, 9.215, 6.388], [1.891, 0.118, 5.556], [8.559, 7.644, 10.196], [4.352, 3.371, 7.433], [6.496, 0.978, 12.193], [10.084, 5.055, 5.425], [0.534, 0.724, 6.259], [9.856, 4.236, 9.8], [1.067, 7.062, 5.878], [9.412, 10.181, 17.632], [6.827, 3.692, 11.762], [8.748, 9.251, 8.009], [8.274, 3.358, 5.016], [9.363, 3.619, 7.455], [5.638, 2.512, 8.022], [2.693, 1.762, 12.601], [6.339, 10.0, 11.527], [4.24, 3.935, 11.428], [0.442, 4.686, 10.865], [4.597, 10.316, 5.457], [0.81, 0.624, 7.889], [6.348, 6.304, 8.763], [1.642, 1.872, 11.402], [2.606, 8.842, 14.301], [2.168, 0.381, 8.779], [7.698, 5.417, 8.758], [9.823, 8.328, 12.425], [3.215, 7.497, 10.655], [8.95, 0.912, 16.184], [1.337, 6.213, 19.617], [7.387, 8.639, 20.24], [1.972, 0.95, 23.552], [2.827, 7.49, 18.875], [0.01, 0.858, 19.802], [3.721, 7.349, 23.983], [3.72, 10.156, 23.924], [7.219, 10.158, 23.932], [7.222, 2.099, 23.982], [3.721, 4.906, 23.929], [6.766, 6.088, 18.542], [7.063, 3.689, 20.366], [6.831, 8.222, 17.043], [8.961, 4.953, 21.976], [0.153, 8.791, 20.433], [8.97, 7.674, 22.168], [8.97, 0.952, 23.554], [5.47, 10.201, 21.97], [5.48, 5.25, 16.195], [10.459, 4.217, 14.789], [5.415, 4.842, 19.65], [5.8, 2.921, 14.064], [1.971, 6.201, 23.556], [1.001, 3.43, 11.663], [4.696, 6.763, 19.859], [8.96, 10.202, 21.97], [7.869, 4.267, 15.862], [7.219, 4.909, 23.937], [5.47, 4.953, 21.975], [5.472, 0.951, 23.555], [3.465, 1.125, 19.649], [5.96, 8.036, 18.885], [9.34, 7.84, 18.535], [3.721, 2.097, 23.982], [0.222, 3.537, 22.456], [1.913, 10.401, 19.863], [2.029, 4.343, 19.433], [1.969, 4.948, 21.973], [8.892, 9.728, 14.996], [3.723, 8.787, 22.453], [1.972, 2.422, 22.164], [5.471, 7.674, 22.17], [1.968, 10.197, 21.969], [5.45, 1.37, 19.543], [10.072, 4.4, 16.828], [0.219, 10.156, 23.921], [0.222, 7.349, 23.982], [3.527, 5.304, 18.237], [4.364, 1.778, 16.184], [0.222, 8.786, 22.452], [9.36, 2.561, 17.34], [7.221, 3.542, 22.459], [9.068, 9.817, 19.627], [7.222, 7.35, 23.984], [3.722, 3.538, 22.456], [0.307, 3.646, 20.363], [5.889, 3.042, 16.135], [0.223, 2.098, 23.981], [8.97, 6.203, 23.559], [5.473, 2.424, 22.17], [5.528, 10.175, 18.503], [7.262, 6.325, 16.497], [5.472, 6.202, 23.56], [8.971, 2.426, 22.168], [0.22, 4.907, 23.927], [5.29, 6.832, 12.831], [3.513, 6.016, 16.269], [6.969, 1.293, 16.174], [1.971, 7.671, 22.166], [3.796, 3.746, 20.324], [7.221, 8.791, 22.456], [4.249, 7.858, 17.436], [3.319, 8.888, 20.267], [6.975, 8.852, 12.481], [3.065, 4.574, 14.965], [9.351, 6.343, 16.255], [0.081, 8.259, 16.704], [5.242, 10.018, 16.245], [3.285, 10.092, 15.064], [5.648, 2.976, 18.313], [8.728, 4.68, 13.881], [8.997, 2.646, 19.557], [7.626, 0.959, 19.689], [8.318, 2.504, 13.461], [9.235, 4.877, 18.628], [3.411, 5.573, 12.752], [9.607, 6.427, 20.005], [2.376, 2.161, 14.894], [1.697, 9.177, 18.242], [10.049, 10.257, 13.359], [3.176, 7.363, 14.666], [1.699, 6.842, 16.981], [1.306, 3.841, 17.633], [1.018, 8.905, 14.678]]}, "structure_after_r2SCAN": {"cell_angstrom": [10.5, 10.5, 29.0], "elements": "O Si O O O O O O O O O O O Si Si Si O O Si Si O O O O Si Si O Si Si O Si O Si O O O O Si O Si Si O O O Si O O O O O Si O O O O O O O Si O Si O Si O O Si Si Si Si O O O Hf O O Hf Hf O O O O O O O O O O O O Hf O O O Hf O Hf O O O O O O Hf O Hf O O Hf Hf Hf O O Hf O O O Hf Hf O O O O Hf O Hf Hf O Hf O Hf O Hf O O Hf Hf O O O Hf O O O Hf O O O O O Ce Ce O O Ce Ce O O O Ac Ce Ac O Ce O O O O", "tags": "01100111000100001100110111110001100100111000001010010110000111100011001111121122222111212221111211212221112211212222112211212122112221122211121211111111111111111111111", "positions_angstrom": [[9.02, 7.674, 5.897], [9.892, 7.554, 11.14], [0.623, 7.776, 10.111], [6.569, 7.898, 8.507], [5.704, 0.952, 7.549], [2.738, 9.051, 12.549], [7.501, 6.983, 14.287], [2.177, 1.755, 9.733], [7.184, 9.766, 5.959], [5.627, 4.313, 5.331], [6.888, 3.154, 7.216], [-0.02, 1.084, 11.205], [9.786, 10.264, 5.857], [10.114, 6.482, 6.235], [3.222, 9.884, 6.177], [6.782, 3.162, 5.588], [0.235, 1.492, 14.849], [5.739, 8.985, 14.485], [4.653, 4.762, 6.597], [9.652, 3.538, 5.872], [5.671, 5.616, 10.101], [1.807, 5.523, 10.316], [3.261, 10.345, 7.729], [5.762, 2.86, 9.575], [5.621, 4.06, 10.7], [1.987, 7.039, 9.732], [2.321, 9.808, 9.997], [6.432, 7.936, 13.467], [9.175, 4.836, 8.494], [6.327, 1.685, 5.097], [5.993, 0.391, 6.025], [7.211, 10.034, 10.031], [3.35, 9.174, 11.072], [0.166, 2.249, 5.73], [3.303, 5.57, 6.172], [10.112, 5.944, 11.71], [5.41, 5.811, 7.563], [2.508, 6.942, 6.589], [4.815, 9.821, 11.074], [6.857, 2.525, 12.845], [7.795, 8.762, 9.221], [2.224, 7.022, 8.182], [3.272, 8.268, 6.097], [9.987, 6.098, 7.827], [8.67, 9.215, 6.388], [1.891, 0.118, 5.556], [8.564, 7.716, 10.213], [4.352, 3.371, 7.433], [6.502, 1.088, 12.147], [10.084, 5.055, 5.425], [0.534, 0.724, 6.259], [9.892, 4.284, 9.803], [1.067, 7.062, 5.878], [9.433, 10.494, 17.384], [6.922, 3.748, 11.696], [8.748, 9.251, 8.009], [8.274, 3.358, 5.016], [9.363, 3.619, 7.455], [5.638, 2.512, 8.022], [2.162, 1.356, 12.514], [6.382, 10.128, 11.439], [4.292, 3.926, 11.544], [0.463, 4.777, 10.866], [4.597, 10.316, 5.457], [0.81, 0.624, 7.889], [6.348, 6.304, 8.763], [1.39, 1.884, 11.205], [2.725, 9.037, 14.202], [2.168, 0.381, 8.779], [7.698, 5.417, 8.758], [9.939, 8.5, 12.38], [3.298, 7.593, 10.539], [9.016, 1.233, 15.912], [1.347, 6.596, 19.381], [7.39, 9.075, 20.039], [1.993, 1.384, 23.319], [2.865, 7.862, 18.67], [0.011, 1.272, 19.527], [3.742, 7.783, 23.751], [3.742, 10.59, 23.692], [7.24, 10.592, 23.699], [7.244, 2.533, 23.75], [3.742, 5.34, 23.697], [6.81, 6.462, 18.455], [7.143, 4.138, 20.152], [6.897, 8.526, 16.882], [8.982, 5.387, 21.743], [0.212, 9.246, 20.192], [8.991, 8.108, 21.935], [8.991, 1.386, 23.322], [5.491, 10.635, 21.738], [5.582, 5.538, 16.127], [10.404, 4.539, 14.537], [5.432, 5.22, 19.487], [5.858, 3.078, 13.992], [1.992, 6.635, 23.324], [1.053, 3.504, 11.628], [4.687, 7.14, 19.687], [8.981, 10.636, 21.737], [7.918, 4.576, 15.703], [7.24, 5.343, 23.705], [5.491, 5.387, 21.742], [5.493, 1.385, 23.323], [3.457, 1.491, 19.419], [5.974, 8.392, 18.727], [9.319, 8.16, 18.405], [3.742, 2.531, 23.749], [0.243, 3.971, 22.223], [1.899, 10.77, 19.628], [2.057, 4.714, 19.251], [1.99, 5.382, 21.741], [8.917, 10.139, 14.661], [3.744, 9.22, 22.22], [1.993, 2.856, 21.932], [5.492, 8.108, 21.938], [1.99, 10.631, 21.736], [5.444, 1.656, 19.411], [10.155, 4.707, 16.592], [0.24, 10.59, 23.689], [0.243, 7.783, 23.749], [3.567, 5.646, 18.097], [4.438, 2.0, 16.114], [0.243, 9.22, 22.219], [9.432, 2.881, 17.085], [7.242, 3.976, 22.226], [9.077, 10.191, 19.402], [7.244, 7.784, 23.752], [3.743, 3.972, 22.223], [0.271, 4.139, 20.132], [5.923, 3.303, 16.074], [0.244, 2.531, 23.748], [8.991, 6.637, 23.326], [5.494, 2.858, 21.937], [5.548, 10.498, 18.332], [7.376, 6.622, 16.448], [5.493, 6.636, 23.327], [8.992, 2.86, 21.935], [0.241, 5.341, 23.694], [5.46, 6.923, 12.714], [3.613, 6.261, 16.135], [7.022, 1.591, 16.07], [1.992, 8.105, 21.934], [3.812, 4.112, 20.128], [7.242, 9.225, 22.223], [4.316, 8.21, 17.268], [3.334, 9.289, 20.032], [7.049, 8.973, 12.342], [3.171, 4.795, 14.872], [9.455, 6.678, 16.137], [0.155, 8.572, 16.549], [5.352, 10.31, 16.067], [3.413, 10.332, 14.873], [5.694, 3.289, 18.193], [8.599, 4.879, 13.712], [8.992, 3.02, 19.306], [7.637, 1.335, 19.485], [8.362, 2.593, 13.477], [9.199, 5.217, 18.329], [3.476, 5.825, 12.632], [9.644, 6.702, 19.795], [2.502, 2.362, 14.706], [1.719, 9.538, 17.995], [10.305, 10.537, 13.154], [3.314, 7.574, 14.567], [1.78, 7.168, 16.789], [1.356, 4.177, 17.455], [1.147, 9.135, 14.586]]}, "run_times": ["melt and quench of 2 cells with the learned potential PET-MAD, 64 runs (167 atoms): 2,176 to 5,663 s each on 4 vCPUs (AMD EPYC, Intel Xeon).", "r²SCAN relaxation, 126 runs (167 atoms): 623 to 8,731 s each on 16 vCPUs (AMD EPYC, Intel Xeon).", "HSE06 single point, 4 runs (167 atoms): 1,169 to 1,828 s each on 16 vCPUs (AMD EPYC, Intel Xeon).", "r²SCAN relaxation, with no result as it passed its time limit: 21,604 s on 16 vCPUs (Intel Xeon)."]}